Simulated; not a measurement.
{"formula": "Ba3GeO5", "space_group": "R3m", "property": "relaxed structure and formation energy", "method": {"name": "r²SCAN", "program": "dft", "known_error": "On oxides and halides in our tests, it missed measured formation enthalpies by 0.07 eV per atom and volumes by 1% on average. Its competing phases and elements may have used any of our builds. Put on one zero, their energies agreed within 0.13 meV per atom in nine of ten, but about one magnetic run in fifty ended in another state."}, "notes": ["A learned potential took the relaxation's first steps, and DFT finished it. No distortion of lower symmetry was looked for, except any that an order of spins or orbitals brings, so the crystal may be unstable against one.", "The hull is built from a list of measured and predicted phases of these elements, in the same method. Most of those were relaxed by a learned potential and then loosely by DFT, which in a few left the potential's cell as it was.", "A label such as Ba1 counts that element's sites, in the structure's order.", "The formation energy is relative to bcc Ba, diamond Ge and O₂ molecules.", "The gap in r²SCAN is typically 20 to 30% too narrow, by our tests."], "structure": {"cell": {"a": 7.97, "c": 28.651}, "sites": [["Ba", "9b", 0.1569, 0.8431, 0], ["Ba", "9b", 0.1709, 0.8291, 0.7739], ["Ba", "9b", 0.1718, 0.8282, 0.5516], ["Ge", "3a", 0, 0, 0.226], ["Ge", "3a", 0, 0, 0.443], ["Ge", "3a", 0, 0, 0.6618], ["O", "3a", 0, 0, 0.0584], ["O", "3a", 0, 0, 0.288], ["O", "3a", 0, 0, 0.5042], ["O", "3a", 0, 0, 0.6004], ["O", "3a", 0, 0, 0.8185], ["O", "3a", 0, 0, 0.9421], ["O", "9b", 0.1208, 0.8792, 0.6819], ["O", "9b", 0.2122, 0.7878, 0.0898], ["O", "9b", 0.2125, 0.7875, 0.872]], "relaxed_in": "r²SCAN", "before_relaxation": {"source": "a calculated one from the Materials Project", "space_group": "R3m", "cell": {"a": 8.071, "c": 28.946}, "sites": [["Ba", "9b", 0.1565, 0.8435, 0], ["Ba", "9b", 0.1711, 0.8289, 0.7742], ["Ba", "9b", 0.172, 0.828, 0.5518], ["Ge", "3a", 0, 0, 0.2271], ["Ge", "3a", 0, 0, 0.4431], ["Ge", "3a", 0, 0, 0.6613], ["O", "3a", 0, 0, 0.0595], ["O", "3a", 0, 0, 0.2893], ["O", "3a", 0, 0, 0.5044], ["O", "3a", 0, 0, 0.5999], ["O", "3a", 0, 0, 0.8192], ["O", "3a", 0, 0, 0.9423], ["O", "9b", 0.1209, 0.8791, 0.681], ["O", "9b", 0.2117, 0.7883, 0.0906], ["O", "9b", 0.2129, 0.7871, 0.8729]]}}, "values": {"formation_energy_eV_per_atom": -2.678, "energy_above_hull_meV_per_atom": 60, "cohesive_energy_eV_per_atom": 5.37, "band_gap_eV": 3.16, "gap_is_direct": true, "least_direct_gap_eV": 3.16, "density_g_per_cm3": 5.35, "volume_Å3_per_atom": 19.46, "magnetic_order": "none", "dimensions_of_bonding": 3, "is_polar": true, "nearest_neighbours_Å": {"Ge–O": 1.75, "Ba–O": 2.64}, "neighbours": {"Ba1 and Ba2": "6 O at 2.64 to 2.87 Å", "Ba3": "6 O at 2.68 to 2.93 Å", "Ge1, Ge2 and Ge3": "4 O at 1.75 to 1.78 Å [GeO₄ tetrahedron]", "O1": "6 Ba (3 at 2.64 and 3 at 2.74 Å)", "O2, O3, O4, O7, O8 and O9": "1 Ge at 1.75 to 1.78 Å and 3 Ba at 2.67 to 2.87 Å", "O5": "6 Ba (3 at 2.68 and 3 at 2.93 Å)", "O6": "6 Ba (3 at 2.73 and 3 at 2.77 Å)"}, "shortest_distances_of_other_pairs_Å": {"Ba–Ba": 3.75, "Ba–Ge": 3.91}, "lowest_mixture_of_other_formulas": [{"formula": "Ba2GeO4", "space_group": "P2_1/c", "share_of_atoms": 0.778, "formation_energy_eV_per_atom": -2.717, "structure_is_from": "the Materials Project"}, {"formula": "BaO", "space_group": "Fm-3m", "share_of_atoms": 0.222, "formation_energy_eV_per_atom": -2.759, "structure_is_from": "the Materials Project"}], "energy_above_that_mixture_meV_per_atom": 48}, "measured": ["Measured on Ba3GeO5 (tetragonal): density 5.79 g/cm³."], "notes_on_the_results": {"notes": ["Through its 6 O, Ba1 shares faces with 4 Ba, and corners with 6 Ba (Ba–O–Ba 92 to 179°) and 4 Ge. Through their 6 O, Ba2 and Ba3 each share faces with 2 Ba, edges with 4 Ba, and corners with 4 Ba (Ba–O–Ba 92 to 179°) and 4 Ge. Through its 4 O, each Ge shares corners with 12 Ba.", "The crystal lies 60 meV per atom above another structure of this formula, one from the Materials Project in space group P4/ncc. That structure has a formation energy of −2.738 eV per atom and 17.5 Å³ per atom, and is listed with 36 atoms in its primitive cell. On its own mesh of k-points, that structure's gap is 3.8 eV in r²SCAN.", "No moments survive from a start with parallel spins.", "The band gap is direct, at Γ."]}, "run_times": {"relaxation_and_ground_state": ["The learned potential PET-MAD, first guess at the structure, which DFT may not use (27 atoms): 16 s on 4 vCPUs (AMD EPYC).", "r²SCAN single point (27 atoms, 25 k-points, spin-polarised): 30 s on 4 vCPUs (AMD EPYC).", "r²SCAN single point (27 atoms, 108 k-points): 17 s on 16 vCPUs (AMD EPYC).", "r²SCAN relaxation (27 atoms, 25 k-points, 6 steps): 16 s on 16 vCPUs (AMD EPYC).", "r²SCAN single point with band energies (27 atoms, 25 k-points, bands at 20 k-points): 16 s on 16 vCPUs (AMD EPYC).", "r²SCAN single point with band energies (27 atoms, 25 k-points, bands at 7 k-points): 25 s on 4 vCPUs (AMD EPYC).", "Together these used 18 vCPU-minutes."]}}